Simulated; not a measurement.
{"formula": "La2W2O9", "space_group": "P-1", "property": "lattice thermal conductivity", "of": {"temperature_K": 300}, "method": {"name": "the phonons' Boltzmann equation with three-phonon, four-phonon and isotope scattering, and wave-like tunnelling between branches, on forces from r²SCAN", "program": "The DFT code, phono3py 4.13 and FourPhonon 1.3, with our own scripts for the force constants", "known_error": "In our test of r²SCAN near 300 K on 44 crystals that are bonded in three dimensions, it lay typically 13% above single crystals' measured values and 50% above polycrystals', and one in ten was off by a factor of 2."}, "notes": ["The conductivity is a mean over directions, for the perfect lattice as it is at 0 K, whether or not that survives to this temperature.", "The force constants were fitted to the forces in 142 randomly displaced supercells, with Born charges found by perturbation theory with r²SCAN.", "The strongest bonds set the cubic forces' share, which says little of a loosely held atom.", "The carriers' medians are weighted by the heat that each mode carries, and that of the free path needn't be the product of the other two. These medians follow whichever modes still carry the heat, so more scattering can raise them.", "Branches are counted from the lowest at each wavevector.", "The phonons' mesh has 175 wavevectors, and a listed mode's share of the heat is that of all its equivalent wavevectors together. The modes nearest Γ also stand for the longer waves that the mesh misses, so their shares, and those of the lowest frequencies, depend on the mesh.", "Tunnelling between branches is in the conductivity, and is left out of the shares of the heat and of the medians.", "The grains' walls are taken to scatter every phonon. The values by axis within one grain have the bulk crystal's tunnelling.", "An element's sites are numbered in the order in which the structure lists them.", "Wavevectors q are in the reciprocal axes of the conventional cell.", "The values leave out spin–orbit coupling.", "The remaining notes are on the crystal's structure and ground state.", "In a wide-gap oxide of Ti, V, Nb, Ta, Mo or W, the gap in r²SCAN is typically 0 to 15% below the measured edge of absorption, by our tests."], "structure": {"cell": {"a": 7.048, "b": 7.292, "c": 7.304, "alpha": 70.42, "beta": 83.41, "gamma": 84.98}, "sites": [["La", "2i", 0.124, 0.4123, 0.2708], ["La", "2i", 0.3427, 0.8486, 0.742], ["W", "2i", 0.2219, 0.9385, 0.2711], ["W", "2i", 0.3435, 0.3543, 0.7971], ["O", "2i", 0.0091, 0.0955, 0.2288], ["O", "2i", 0.1581, 0.7459, 0.4909], ["O", "2i", 0.1545, 0.354, 0.65], ["O", "2i", 0.1818, 0.5282, 0.9038], ["O", "2i", 0.2275, 0.8181, 0.0887], ["O", "2i", 0.3127, 0.0899, 0.4166], ["O", "2i", 0.3564, 0.1973, 0.0544], ["O", "2i", 0.4786, 0.4649, 0.292], ["O", "2i", 0.4873, 0.1542, 0.7233]], "relaxed_in": "r²SCAN", "starting_structure": "a measured one from the Crystallography Open Database"}, "values": {"conductivity_W_per_m_K": 1.8, "conductivity_by_axis_W_per_m_K": {"a": 2.0, "b": 1.5, "c": 1.8}, "principal_conductivities_W_per_m_K": [1.3, 1.8, 2.2], "isotopically_pure_conductivity_W_per_m_K": 1.8, "conductivity_in_100_nm_grains_W_per_m_K": 1.6, "conductivity_by_axis_within_one_100_nm_grain_W_per_m_K": {"a": 1.7, "b": 1.4, "c": 1.6}, "frequency_below_which_heat_is_carried_in_100_nm_grains_cm-1": {"50%": 57, "90%": 336}, "percent_of_heat_by_the_lowest_three_branches_in_100_nm_grains": 57, "lattice_thermal_diffusivity_mm2_per_s": 0.77, "isochoric_heat_capacity_MJ_per_m3_K": 2.34, "heat_carriers": {"median_free_path_nm": 9.4, "median_speed_km_per_s": 2.2, "median_lifetime_ps": 4.0, "percent_of_heat_capacity_that_carries_half_the_heat": 0.96}, "frequency_below_which_heat_is_carried_cm-1": {"50%": 51, "90%": 290}, "percent_of_heat_by_frequency_cm-1": {"0 to 50": 48, "50 to 100": 26, "100 to 150": 9, "150 to 200": 4, "200 to 250": 2, "250 to 300": 2, "300 to 350": 2, "350 to 400": 2, "400 to 450": 2, "over 450": 4}, "percent_of_heat_by_branch": {"1": 20, "2": 26, "3": 18, "4": 3, "5": 2, "6": 1, "7 to 78": 30}, "modes_that_carry_the_most_heat": [{"branch": 3, "at": "q = (1/7, 0, 0)", "equivalent_wavevectors": 2, "frequency_cm-1": 37, "speed_km_per_s": 5.2, "lifetime_ps": 15, "percent_of_heat": 5.3}, {"branch": 1, "at": "q = (1/7, 0, 0)", "equivalent_wavevectors": 2, "frequency_cm-1": 16, "speed_km_per_s": 2.4, "lifetime_ps": 41, "percent_of_heat": 3.0}, {"branch": 1, "at": "q = (0, 1/5, 0)", "equivalent_wavevectors": 2, "frequency_cm-1": 21, "speed_km_per_s": 2.4, "lifetime_ps": 25, "percent_of_heat": 3.0}, {"branch": 2, "at": "q = (0, 0, 1/5)", "equivalent_wavevectors": 2, "frequency_cm-1": 25, "speed_km_per_s": 2.5, "lifetime_ps": 24, "percent_of_heat": 3.0}, {"branch": 2, "at": "q = (1/7, 0, 0)", "equivalent_wavevectors": 2, "frequency_cm-1": 18, "speed_km_per_s": 2.8, "lifetime_ps": 25, "percent_of_heat": 2.6}, {"branch": 3, "at": "q = (0, 1/5, 1/5)", "equivalent_wavevectors": 2, "frequency_cm-1": 51, "speed_km_per_s": 3.9, "lifetime_ps": 6.6, "percent_of_heat": 2.0}, {"branch": 3, "at": "q = (0, 0, 1/5)", "equivalent_wavevectors": 2, "frequency_cm-1": 45, "speed_km_per_s": 3.9, "lifetime_ps": 5.2, "percent_of_heat": 1.6}, {"branch": 3, "at": "q = (1/7, 0, −1/5)", "equivalent_wavevectors": 2, "frequency_cm-1": 57, "speed_km_per_s": 3.9, "lifetime_ps": 7.0, "percent_of_heat": 1.6}], "heat_capacity_weighted_anharmonic_linewidth_percent_of_frequency": 3.0, "cubic_forces_at_classical_thermal_displacements_percent_of_harmonic": 14, "four_phonon_percent_of_heat_carrying_phonons_scattering": 8, "tunnelling_percent_of_conductivity": 26}, "ground_state": {"method": "r²SCAN", "program": "dft", "energy_above_hull_meV_per_atom": 0, "magnetic_order": "none"}, "notes_on_the_results": {"notes": ["The direction of the lowest principal value lies 25° from b.", "The conductivity would be 7% higher without four-phonon scattering, and unchanged in the relaxation-time approximation.", "Our own correction for the longest sound waves, which phono3py's mesh samples poorly, gives 11% of the conductivity.", "Tunnelling isn't calculated again for the mean values without four-phonon scattering, with one isotope of each element and in grains, but is held at 0.47 W/(m K).", "By the fitted force constants, the lowest optical mode at Γ is 65 cm⁻¹, with 53% of its kinetic energy on La (44% on La1) and 37% on W (19% on W2 and 18% on W1); and the lowest mode of the waves that double the cell, at q = (0, 1/2, 1/2), is 40 cm⁻¹, with 48% of its kinetic energy on La (38% on La1), 37% on W (27% on W1) and 15% on O. Under 40 cm⁻¹ the fit can be off by tens of cm⁻¹, and can hide a weak instability.", "A separate calculation of its harmonic spectrum, by frozen waves, found no imaginary mode at its own wavevectors."]}, "run_times": {"this_property": ["Drawing of randomly displaced supercells: 4 s on 4 vCPUs (AMD EPYC).", "r²SCAN single point, 144 runs: from 10 s (104 atoms, 2 k-points) to 53 s (130 atoms, 2×2×2 k-mesh) on 16 vCPUs (AMD EPYC), summing to 45 min.", "r²SCAN single point, 2 runs (78 atoms, 2 k-points): 19 to 22 s each on 4 vCPUs (AMD EPYC).", "r²SCAN DFPT permittivity and Born charges with their ground state (26 atoms, 36 k-points, further k-points of its own for the field's response): 4 s on one H100 GPU.", "phono3py and FourPhonon, phonon Boltzmann transport with three-phonon scattering and randomly sampled four-phonon processes, after a fit of force constants to given forces (26 atoms, 175 three-phonon q-points): 18 min on 16 vCPUs (AMD EPYC).", "Together these used 17 vCPU-hours and 4 s of an H100."]}}